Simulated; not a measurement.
{"formula": "TlIO3", "space_group": "R3m", "property": "piezoelectric response", "method": {"name": "r²SCAN, from the Berry phases and stresses of strained cells, the Born charges and the vibrations at Γ, at 0 K", "program": "dft", "known_error": "In our tests of r²SCAN on three crystals like wurtzite, d₃₃ was 2 to 20% from the measured one, and a soft crystal's coefficients, or those whose electrons' and atoms' parts largely cancel, can be much further off."}, "notes": ["The coefficients are the independent ones of one domain, in Voigt's notation, with x along a and y in the plane of a and b. e is for a held strain, and d for a free crystal. Both change sign in the inverted crystal.", "The values leave out spin–orbit coupling.", "The remaining notes are on the crystal's structure and ground state.", "The gap in r²SCAN is typically 20 to 30% too narrow, by our tests.", "With spin–orbit coupling a gap in r²SCAN is usually too narrow, so it needn't be nearer the real one than the gap without."], "caution": "Some of these results are doubtful; see the notes after them.", "values": {"largest_longitudinal_e_C_per_m2": 1.73, "largest_longitudinal_d_pC_per_N": 58.3, "largest_shear_d_pC_per_N": 86.0, "size_of_hydrostatic_d_pC_per_N": 46.6, "largest_longitudinal_g_mV_m_per_N": 309, "largest_thickness_coupling_k2_percent": 42.7, "largest_shear_thickness_coupling_k2_percent": 25.8, "largest_clamped_film_e31f_C_per_m2": 0.87, "largest_harvesting_figure_GPa": null, "e_C_per_m2": {"e15": 1.18, "e22": 0.39, "e31": 0.59, "e33": 1.54}, "d_pC_per_N": {"d15": 77.7, "d22": 18.4, "d31": -5.8, "d33": 58.3}, "elastic_constants_GPa": {"C11": 55.4, "C12": 24.3, "C13": 18.2, "C33": 30.0, "C44": 16.3, "C14": 2.4}}, "structure": {"cell": {"a": 6.311, "c": 8.069}, "sites": [["Tl", "3a", 0, 0, 0], ["I", "3a", 0, 0, 0.4894], ["O", "9b", 0.186, 0.814, 0.2609]], "relaxed_in": "r²SCAN", "starting_structure": "a calculated one from the Materials Project"}, "ground_state": {"method": "r²SCAN", "program": "dft", "energy_above_hull_meV_per_atom": 0, "magnetic_order": "none"}, "notes_on_the_results": {"notes": ["The longitudinal e is largest in size along (x, y, z) = (0.00, 0.66, 0.75), at +1.73 C/m². Of that, −0.03 comes from the electrons with the atoms held, and +1.76 from the atoms' shifts.", "A plate's most nearly longitudinal thickness vibration has a coupling k² of up to 42.7%, with the plate's normal along c. Along it, the static permittivity with the cell held is 12.0, and the stiffness against stretching is 30 GPa. A shear thickness vibration's k² is up to 25.8%, with the normal along (x, y, z) = (0.00, −0.99, 0.16). Its motion is along (x, y, z) = (0.00, 0.20, 0.98), with an e of 1.18 C/m² in size and a stiffness at zero field of 15.2 GPa. The static permittivity along that normal is 30.0.", "In a film that its substrate holds in the plane, the transverse coefficient e₃₁,f, which is the charge on its faces for a stretch in the plane, is up to 0.87 C/m² in size, with the film's normal along (x, y, z) = (0.00, 0.95, 0.31). With that normal, e₃₁,f is −0.87 C/m² for a stretch along (x, y, z) = (1.00, 0.00, 0.00), against −0.28 for one across that. Of the −0.87, −0.11 comes from the electrons with the atoms held, and −0.76 from the atoms' shifts, to which the vibration at 42 cm⁻¹ (44% Tl, 30% I and 26% O, by kinetic energy) gives −1.04. Its square over the permittivity is too unsure to count as a result, since a small error in the forces would change that by more than a quarter.", "In size, the largest longitudinal d is 58.3 pC/N, along c. The largest voltage coefficient g of a plate with electrodes on its faces, which is d over the free crystal's permittivity, both along its normal, is 309 mV m/N, along c. The largest shear coefficient of any cut is 86.0 pC/N in size, with the field along a, and the shear in a plane that contains the field. The hydrostatic coefficient, which is the polarisation that an equal pressure on all sides gives, is 46.6 pC/N in size. For a field along the polar axis, in whichever sense gives the larger result, the least of the three principal strain coefficients is −5.8 pC/N.", "Without the outer atoms of its molecular groups or complex anions, the crystal is within 0.2 Å of having an inversion centre. So the effect rests on the orientation that those have here.", "Those oversensitive figures came out as follows: e₃₁,f²/ε 2.3 GPa."]}, "run_times": {"this_property": ["r²SCAN DFPT Γ-point phonons, permittivity and Born charges with their ground state (5 atoms, 108 k-points, further k-points of its own for the field's response): 22 s on 4 vCPUs (AMD EPYC).", "r²SCAN DFPT Γ-point phonons with their ground state (5 atoms, 500 k-points): 12 s on 16 vCPUs (AMD EPYC).", "r²SCAN single point with Berry-phase polarisation, 5 runs (5 atoms, 6×6×6 k-mesh): 6 to 9 s each on 4 vCPUs (AMD EPYC), summing to 41 s.", "Together these used 7.4 vCPU-minutes."]}}